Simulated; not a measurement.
{"formula": "Sr2NCl", "space_group": "R-3m", "property": "lattice thermal conductivity", "of": {"temperature_K": 300}, "method": {"name": "the phonons' Boltzmann equation with three-phonon, four-phonon and isotope scattering, and wave-like tunnelling between branches, on forces from r²SCAN", "program": "The DFT code, phono3py 4.13 and FourPhonon 1.3, with our own scripts for the force constants", "known_error": "In our test of r²SCAN near 300 K on 44 crystals that are bonded in three dimensions, it lay typically 13% above single crystals' measured values and 50% above polycrystals', and one in ten was off by a factor of 2."}, "notes": ["The conductivity is a mean over directions, for the perfect lattice as it is at 0 K, whether or not that survives to this temperature.", "The force constants were fitted to the forces in 108 randomly displaced supercells, with Born charges found by perturbation theory with r²SCAN.", "The strongest bonds set the cubic forces' share, which says little of a loosely held atom.", "The carriers' medians are weighted by the heat that each mode carries, and that of the free path needn't be the product of the other two. These medians follow whichever modes still carry the heat, so more scattering can raise them.", "The carriers' speed along a direction is only its part that way, and the figures that name no direction are of the mean.", "Branches are counted from the lowest at each wavevector.", "The phonons' mesh has 3,969 wavevectors, and a listed mode's share of the heat is that of all its equivalent wavevectors together. The modes nearest Γ also stand for the longer waves that the mesh misses, so their shares, and those of the lowest frequencies, depend on the mesh.", "Tunnelling between branches is in the conductivity, and is left out of the shares of the heat and of the medians.", "The grains' walls are taken to scatter every phonon. The values by axis within one grain have the bulk crystal's tunnelling.", "Wavevectors q are in the reciprocal axes of the conventional cell.", "The remaining notes are on the crystal's structure and ground state.", "The gap in r²SCAN is typically 20 to 30% too narrow, by our tests."], "structure": {"cell": {"a": 3.889, "c": 21.106}, "sites": [["Sr", "6c", 0, 0, 0.2698], ["N", "3a", 0, 0, 0], ["Cl", "3b", 0, 0, 0.5]], "relaxed_in": "r²SCAN", "starting_structure": "a measured one from the Crystallography Open Database"}, "values": {"conductivity_W_per_m_K": 4.2, "conductivity_by_axis_W_per_m_K": {"a": 5.1, "b": 5.1, "c": 2.4}, "isotopically_pure_conductivity_W_per_m_K": 4.2, "conductivity_in_100_nm_grains_W_per_m_K": 3.4, "conductivity_by_axis_within_one_100_nm_grain_W_per_m_K": {"a": 4.2, "b": 4.2, "c": 1.8}, "frequency_below_which_heat_is_carried_in_100_nm_grains_cm-1": {"50%": 85, "90%": 152}, "percent_of_heat_by_the_lowest_three_branches_in_100_nm_grains": 73, "lattice_thermal_diffusivity_mm2_per_s": 2.5, "isochoric_heat_capacity_MJ_per_m3_K": 1.67, "heat_carriers": {"median_free_path_nm": 14, "median_speed_km_per_s": 2.4, "median_lifetime_ps": 6.0, "percent_of_heat_capacity_that_carries_half_the_heat": 4.2}, "heat_carriers_along_the_best_direction": {"median_speed_km_per_s": 1.8, "median_lifetime_ps": 5.5, "percent_of_heat_capacity_that_carries_half_the_heat": 3.1}, "heat_carriers_along_the_worst_direction": {"median_speed_km_per_s": 1.8, "median_lifetime_ps": 9.6, "percent_of_heat_capacity_that_carries_half_the_heat": 0.68}, "frequency_below_which_heat_is_carried_cm-1": {"50%": 76, "90%": 143}, "percent_of_heat_by_frequency_cm-1": {"0 to 50": 28, "50 to 100": 41, "100 to 150": 23, "150 to 200": 3, "200 to 250": 0, "250 to 300": 1, "over 300": 4}, "percent_of_heat_by_branch": {"1": 25, "2": 25, "3": 27, "4": 7, "5": 4, "6": 3, "7 to 12": 9}, "modes_that_carry_the_most_heat": [{"branch": 3, "at": "q = (1/21, 0, 0)", "equivalent_wavevectors": 6, "frequency_cm-1": 24, "speed_km_per_s": 5.0, "lifetime_ps": 40, "percent_of_heat": 2.9}, {"branch": 1, "at": "q = (0, 1/21, 1/3)", "equivalent_wavevectors": 6, "frequency_cm-1": 20, "speed_km_per_s": 2.9, "lifetime_ps": 95, "percent_of_heat": 2.2}, {"branch": 2, "at": "q = (1/21, 0, 0)", "equivalent_wavevectors": 6, "frequency_cm-1": 14, "speed_km_per_s": 3.0, "lifetime_ps": 69, "percent_of_heat": 1.8}, {"branch": 2, "at": "q = (1/21, 0, 1/3)", "equivalent_wavevectors": 6, "frequency_cm-1": 20, "speed_km_per_s": 2.9, "lifetime_ps": 70, "percent_of_heat": 1.6}, {"branch": 3, "at": "q = (1/21, 1/21, 0)", "equivalent_wavevectors": 6, "frequency_cm-1": 40, "speed_km_per_s": 4.8, "lifetime_ps": 21, "percent_of_heat": 1.1}, {"branch": 3, "at": "q = (0, 0, 1/3)", "equivalent_wavevectors": 2, "frequency_cm-1": 25, "speed_km_per_s": 4.7, "lifetime_ps": 37, "percent_of_heat": 1.0}, {"branch": 3, "at": "q = (0, 1/21, 1/3)", "equivalent_wavevectors": 6, "frequency_cm-1": 32, "speed_km_per_s": 4.4, "lifetime_ps": 15, "percent_of_heat": 0.8}, {"branch": 3, "at": "q = (2/21, 1/21, 0)", "equivalent_wavevectors": 12, "frequency_cm-1": 61, "speed_km_per_s": 4.6, "lifetime_ps": 9.0, "percent_of_heat": 0.7}], "heat_capacity_weighted_anharmonic_linewidth_percent_of_frequency": 3.0, "cubic_forces_at_classical_thermal_displacements_percent_of_harmonic": 17, "four_phonon_percent_of_heat_carrying_phonons_scattering": 11, "tunnelling_percent_of_conductivity": 3}, "ground_state": {"method": "r²SCAN", "program": "dft", "energy_above_hull_meV_per_atom": 0, "magnetic_order": "none"}, "notes_on_the_results": {"notes": ["The conductivity would be 16% higher without four-phonon scattering, and 3% lower in the relaxation-time approximation.", "Our own correction for the longest sound waves, which phono3py's mesh samples poorly, gives 5% of the conductivity.", "Tunnelling isn't calculated again for the mean values without four-phonon scattering, with one isotope of each element and in grains, but is held at 0.14 W/(m K).", "By the fitted force constants, the lowest optical mode at Γ is 108 cm⁻¹, moving the atoms mostly perpendicular to c, with 100% of its kinetic energy on Sr; and the lowest mode of the waves that double the cell, at q = (0, 0, 3/2), is 46 cm⁻¹, moving the atoms mostly perpendicular to c, with 94% of its kinetic energy on Sr.", "A separate calculation of its harmonic spectrum, by frozen waves, found no imaginary mode at its own wavevectors."]}, "run_times": {"this_property": ["Drawing of randomly displaced supercells: 1 s on 4 vCPUs (AMD EPYC).", "r²SCAN single point, 108 runs: from 6 s (16 atoms, 2×2×2 k-mesh) to 26 s (32 atoms, 2×2×2 k-mesh) on 4 vCPUs (AMD EPYC), summing to 22 min.", "r²SCAN single point, 4 runs (32 atoms, 12 k-points): 10 to 12 s each on 16 vCPUs (AMD EPYC), summing to 45 s.", "r²SCAN DFPT permittivity and Born charges with their ground state (4 atoms, 196 k-points, further k-points of its own for the field's response): 13 s on 4 vCPUs (AMD EPYC).", "phono3py and FourPhonon, phonon Boltzmann transport with three-phonon scattering and randomly sampled four-phonon processes, after a fit of force constants to given forces (4 atoms, 3,969 three-phonon q-points): 3.9 min on 16 vCPUs (AMD EPYC).", "Together these used 2.7 vCPU-hours."]}}